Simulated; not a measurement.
{"formula": "CaLaRhAu", "space_group": "Amm2", "property": "relaxed structure and formation energy", "method": {"name": "r²SCAN", "program": "dft", "known_error": "On alloys and other crystals with few anions or none in our tests, it missed measured formation enthalpies by 0.05 eV per atom and volumes by 1.5% on average. Its competing phases and elements may have used any of our builds. Put on one zero, their energies agreed within 0.13 meV per atom in nine of ten, but about one magnetic run in fifty ended in another state."}, "notes": ["A learned potential took the relaxation's first steps, and DFT finished it. No distortion of lower symmetry was looked for, except any that an order of spins or orbitals brings, so the crystal may be unstable against one.", "The values with spin–orbit coupling rest on a further run, with no atom moved. All the others leave it out.", "The hull is built from a list of measured and predicted phases of these elements, in the same method. Most of those were relaxed by a learned potential and then loosely by DFT, which in a few left the potential's cell as it was.", "In our tests the cohesive energies of 22 transition metals missed by 0.4 eV per atom on average, and a compound carries its elements' errors in proportion.", "The states at the Fermi level are averaged over about 0.1 eV.", "The formation energy is relative to fcc Ca, double hcp La, fcc Rh and fcc Au.", "Our list of phases has no other structure of this formula, so none was compared."], "structure": {"cell": {"a": 4.226, "b": 4.009, "c": 11.547}, "sites": [["Ca", "2a", 0, 0, 0], ["La", "2b", 0.5, 0, 0.2797], ["Rh", "2a", 0, 0, 0.7302], ["Au", "2b", 0.5, 0, 0.5614]], "relaxed_in": "r²SCAN", "before_relaxation": {"source": "a calculated one from the Alexandria database", "space_group": "Amm2", "cell": {"a": 4.281, "b": 4.014, "c": 11.557}, "sites": [["Ca", "2a", 0, 0, 0], ["La", "2b", 0.5, 0, 0.2799], ["Rh", "2a", 0, 0, 0.732], ["Au", "2b", 0.5, 0, 0.5607]]}}, "values": {"formation_energy_eV_per_atom": -0.779, "energy_above_hull_meV_per_atom": 54, "cohesive_energy_eV_per_atom": 4.5, "band_gap_eV": 0.0, "states_at_fermi_level_per_eV_per_atom": 0.53, "unenhanced_sommerfeld_coefficient_mJ_per_K2_per_mol_of_atoms": 1.25, "density_g_per_cm3": 8.13, "volume_Å3_per_atom": 24.45, "magnetic_order": "none", "formation_energy_with_spin_orbit_eV_per_atom": -0.785, "band_gap_with_spin_orbit_eV": 0.0, "states_at_fermi_level_with_spin_orbit_per_eV_per_atom": 0.54, "dimensions_of_bonding": 3, "is_polar": true, "nearest_neighbours_Å": {"Rh–Au": 2.87, "La–Rh": 2.97, "Ca–Au": 3.0}, "neighbours": {"Ca": "4 Au at 3.00 Å, 3 Rh (1 at 3.12 and 2 at 3.33 Å) and 6 La (2 at 3.86 and 4 at 3.87 Å)", "La": "4 Rh at 2.97 Å, 3 Au (2 at 3.22 and 1 at 3.25 Å), 6 Ca (2 at 3.86 and 4 at 3.87 Å) and 2 La at 4.01 Å", "Rh": "2 Au at 2.87 Å, 4 La at 2.97 Å and 3 Ca (1 at 3.12 and 2 at 3.33 Å)", "Au": "2 Rh at 2.87 Å, 4 Ca at 3.00 Å and 3 La (2 at 3.22 and 1 at 3.25 Å)"}, "lowest_mixture_of_other_formulas": [{"formula": "LaRh", "space_group": "P6_3/mmc", "share_of_atoms": 0.5, "formation_energy_eV_per_atom": -0.812, "structure_is_from": "Alexandria"}, {"formula": "CaAu", "space_group": "P2_1/m", "share_of_atoms": 0.5, "formation_energy_eV_per_atom": -0.853, "structure_is_by_analogy": true}], "energy_above_that_mixture_meV_per_atom": 54}, "notes_on_the_results": {"notes": ["No lower state came from starting with parallel spins."]}, "run_times": {"relaxation_and_ground_state": ["The learned potential PET-MAD, first guess at the structure, which DFT may not use (4 atoms): 24 s on 4 vCPUs (Intel Xeon).", "r²SCAN single point, 4 runs (4 atoms): from 8 s (324 k-points, light settings) to 16 s (324 k-points, spin-polarised, light settings) on 4 vCPUs (AMD EPYC), summing to 49 s.", "r²SCAN relaxation (4 atoms, 400 k-points, 6 steps): 24 s on 4 vCPUs (AMD EPYC).", "r²SCAN relaxation (4 atoms, 2,112 k-points, 6 steps): 29 s on 16 vCPUs (AMD EPYC).", "r²SCAN single point with band energies (4 atoms, 480 k-points, bands at 358 k-points): 20 s on 4 vCPUs (AMD EPYC).", "r²SCAN single point with density of states (4 atoms, 1,500 k-points): 21 s on 4 vCPUs (AMD EPYC).", "r²SCAN+SOC single point with density of states (4 atoms, 1,500 k-points): 27 s on 16 vCPUs (AMD EPYC).", "Together these used 24 vCPU-minutes."]}}